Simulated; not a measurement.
{"formula": "CrNbTe5", "space_group": "P2_1/m", "property": "relaxed structure and formation energy", "method": {"name": "r²SCAN+rVV10", "program": "dft", "known_error": "On layered crystals in our tests, it missed measured formation enthalpies by 0.08 eV per atom and volumes by 1.9% on average. Its competing phases and elements may have used any of our builds. Put on one zero, their energies agreed within 0.13 meV per atom in nine of ten, but about one magnetic run in fifty ended in another state."}, "notes": ["A learned potential took the relaxation's first steps, and DFT finished it. No distortion of lower symmetry was looked for, except any that an order of spins or orbitals brings, so the crystal may be unstable against one.", "The values with spin–orbit coupling rest on a further run, with no atom moved and the spins started along c. All the others leave it out.", "The hull is built from a list of measured and predicted phases of these elements, in the same method. Most of those were relaxed by a learned potential and then loosely by DFT, which in a few left the potential's cell as it was.", "In our tests the cohesive energies of 22 transition metals missed by 0.4 eV per atom on average, and a compound carries its elements' errors in proportion.", "A label such as Te1 counts that element's sites, in the structure's order.", "The formation energy is relative to antiferromagnetic bcc Cr, bcc Nb and trigonal Te.", "Our list of phases has no other structure of this formula, so none was compared.", "r²SCAN+rVV10 can give a metal moments that are too large, or that the real one lacks, and can choose the wrong order."], "caution": "Some of these results are doubtful; see the notes after them.", "structure": {"cell": {"a": 9.992, "b": 3.766, "c": 11.354, "beta": 115.48}, "sites": [["Cr", "2e", 0.0705, 0.25, 0.388], ["Nb", "2e", 0.7654, 0.25, 0.8723], ["Te", "2e", 0.022, 0.25, 0.1335], ["Te", "2e", 0.1385, 0.25, 0.646], ["Te", "2e", 0.3277, 0.25, 0.9851], ["Te", "2e", 0.4693, 0.25, 0.2544], ["Te", "2e", 0.7236, 0.25, 0.5951]], "relaxed_in": "r²SCAN+rVV10", "before_relaxation": {"source": "a guess, made by putting other elements into another crystal's structure, and relaxing or resizing it with learned potentials", "space_group": "P2_1/m", "cell": {"a": 10.176, "b": 3.795, "c": 11.368, "beta": 116.05}, "sites": [["Cr", "2e", 0.0688, 0.25, 0.3891], ["Nb", "2e", 0.7682, 0.25, 0.8712], ["Te", "2e", 0.0207, 0.25, 0.1336], ["Te", "2e", 0.1371, 0.25, 0.6469], ["Te", "2e", 0.3252, 0.25, 0.9877], ["Te", "2e", 0.4636, 0.25, 0.2576], ["Te", "2e", 0.7285, 0.25, 0.5943]]}}, "values": {"formation_energy_eV_per_atom": -0.424, "energy_above_hull_meV_per_atom": 3, "cohesive_energy_eV_per_atom": 3.72, "band_gap_eV": 0.0, "states_at_fermi_level_per_eV_per_atom": 0.16, "unenhanced_sommerfeld_coefficient_mJ_per_K2_per_mol_of_atoms": 0.37, "density_g_per_cm3": 6.74, "volume_Å3_per_atom": 27.55, "magnetic_order": "antiferromagnetic", "kind_of_order_is_decided_in_this_method": true, "net_moment_μB_per_formula_unit": 0.0, "formation_energy_with_spin_orbit_eV_per_atom": -0.421, "band_gap_with_spin_orbit_eV": 0.0, "states_at_fermi_level_with_spin_orbit_per_eV_per_atom": 0.15, "dimensions_of_bonding": 2, "is_polar": false, "nearest_neighbours_Å": {"Cr–Te": 2.71, "Te–Te": 2.76, "Nb–Te": 2.86}, "neighbours": {"Cr": "6 Te (3 at 2.71, 1 at 2.72 and 2 at 2.73 Å) [CrTe₆ octahedron, angles 82 to 95°]", "Nb": "8 Te at 2.86 to 2.99 Å", "Te1": "1 Cr at 2.72 Å and 3 Nb (2 at 2.86 and 1 at 2.97 Å)", "Te2": "3 Cr at 2.71 Å", "Te3 and Te4": "1 Te at 2.76 Å and 2 Nb at 2.87 to 2.89 Å", "Te5": "2 Cr at 2.73 Å and 1 Nb at 2.99 Å"}, "shortest_distances_of_other_pairs_Å": {"Cr–Cr": 3.77, "Nb–Nb": 3.77}, "lowest_mixture_of_other_formulas": [{"formula": "NbTe4", "space_group": "P4/ncc", "share_of_atoms": 0.536, "formation_energy_eV_per_atom": -0.385, "structure_is_from": "the Materials Project"}, {"formula": "Cr2Te3", "space_group": "P-31c", "share_of_atoms": 0.357, "formation_energy_eV_per_atom": -0.454, "structure_is_from": "the Materials Project"}, {"formula": "NbTe2", "space_group": "C2/m", "share_of_atoms": 0.107, "formation_energy_eV_per_atom": -0.547, "structure_is_from": "the Materials Project"}], "energy_above_that_mixture_meV_per_atom": 3}, "notes_on_the_results": {"notes": ["The states at the Fermi level are averaged over about 0.1 eV. Its bands overlap so little that this average may be what gives it most of them, so they and the Sommerfeld coefficient are only rough.", "Through its 6 Te, Cr shares edges with 4 Cr and 2 Nb, and a corner with 1 Nb. Through its 8 Te, Nb shares faces with 2 Nb, edges with 2 Cr and 2 Nb, and a corner with 1 Cr.", "The strongest bonds, judged by their lengths, form layers, and the shortest contact between those is Te–Te at 3.60 Å.", "The relaxed crystal is itself among the listed phases, one built by analogy with a form of CrNbSe₅.", "It has no gap, as the valence and conduction bands overlap, by at least 0.12 eV.", "With spin–orbit coupling it has no gap, as the valence and conduction bands touch. Without it there is none, as they overlap by at least 0.12 eV.", "Its bands, in r²SCAN+rVV10, touch or overlap only slightly, and that functional can close a real gap."]}, "run_times": {"relaxation_and_ground_state": ["The learned potential PET-OMat, first guess at the structure, which DFT may not use (14 atoms): 11 s on 4 vCPUs (AMD EPYC).", "r²SCAN+rVV10 single point (14 atoms, 24 k-points, spin-polarised): 24 s on 4 vCPUs (AMD EPYC).", "r²SCAN+rVV10 single point, 13 runs (spin-polarised, light settings): from 17 s (14 atoms, 140 k-points) to 98 s (56 atoms, 36 k-points) on 16 vCPUs, summing to 6.9 min.", "r²SCAN+rVV10 relaxation, 4 runs (spin-polarised): from 70 s (14 atoms, 100 k-points, 9 steps) to 1.7 min (28 atoms, 120 k-points, 5 steps) on 16 vCPUs (AMD EPYC), summing to 5.2 min.", "r²SCAN+rVV10 single point with band energies, 3 runs (28 atoms, 120 k-points, spin-polarised): from 2.2 min (bands at 59 k-points) to 6.5 min (bands at 99 k-points) on 16 vCPUs (AMD EPYC), summing to 11 min.", "r²SCAN+rVV10 single point with density of states (28 atoms, 24 k-points, 192-point k-mesh for the density of states, spin-polarised): 56 s on 16 vCPUs (AMD EPYC).", "r²SCAN+rVV10+SOC single point with density of states (28 atoms, 24 k-points, 192-point k-mesh for the density of states): 34 min on 16 vCPUs (AMD EPYC).", "r²SCAN+rVV10+SOC single point with band energies (28 atoms, 24 k-points, bands at 16 k-points): 2.0 min on 16 vCPUs (AMD EPYC).", "Together these used 16 vCPU-hours."]}}